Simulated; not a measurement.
{"material": "amorphous Nb₀.₇B₀.₃O₂.₂ on GaN", "family": "amorphous insulators on GaN and silicon carbide", "design": {"channel": "GaN", "host": "Nb", "guest": "B", "share": 0.3, "nitrogen": 0}, "what": "one periodic stack of amorphous Nb₀.₇B₀.₃O₂.₂ and GaN(0001), with two interfaces", "formula": "Ga120Nb24B10H18N120O84", "method": "Quenched from the melt with the learned potential PET-MAD, and partly relaxed in r²SCAN with the channel's inner planes held. The barriers use this stack's line-up, HSE06 edges for the channel, and dielectric-dependent PBE0 edges for the vibrating glass. The channel is two mirrored halves, whose backs are capped with hydrogen and face each other across a gap.", "check_against_measurements": {"summary": "Barriers for holes were compared with 18 photoemission values from three groups, mostly of simple oxides on GaN. A change of insulator within one group's values was 0.63 eV off, against 1.03 eV for predicting no change, but among the metal oxides alone it was hardly better than predicting no change. Barriers for electrons failed the same check (1.6 eV off, no better than no change), and oxynitrides, the interface's own dipole and the other properties are unchecked.", "properties": {"barrier for holes": {"bar": "missed, with an error in a change of 0.63 eV, where 0.5 was allowed and predicting no change gives 1.03", "least_change_taken_as_resolved": "0.65 eV"}}, "failed": {"barrier for electrons": "an error in a change of 1.63 eV, against a bar of 0.50 and 1.60 for predicting no change"}}, "known_limit": "Against 12 measured cases on GaN and SiC, ten of this method's conduction edges were within about 0.8 eV, as often high as low. MgO's was about 3 eV too low, and that of an oxide of Al and Ti 1.5 eV too high. So a change in the barrier for electrons between insulators was no better than predicting none.", "caveats": ["By our own rule, a cell is partly crystallised if its cations' strongest Bragg peak is over half a perfect crystal's. Glassy ones have 0.15 to 0.4 of it, and some lie between.", "The hybrid's gaps of these glasses can miss those of real films by about 2 eV either way. Silica's is 9.9 eV against a measured 8.9 (Afanas'ev and Stesmans, 2000), and MgO's barriers on GaN are 2.3 eV for holes and 0.1 for electrons, against a measured 1.2 and 2.8 (Supardan and colleagues, 2019)."], "quench_ps": 13.8, "partly_crystallised": false, "strongest_bragg_peak_of_the_cations": 0.255, "barriers_ev": {"electrons": 1.231, "holes": 1.066}, "r2scan_gap_at_one_k_point_ev": 2.011, "largest_force_left_ev_angstrom": 0.14, "structure_from_learned_potential": {"lattice_angstrom": [[9.567, 5.524, 0.0], [-9.567, 5.524, 0.0], [0.0, 0.0, 49.255]], "sites_fractional": [["Ga", 0.0058, 0.5057, 0.5688], ["Ga", 0.17, 0.8413, 0.5708], ["Ga", 0.0028, 0.0052, 0.5671], ["Ga", 0.1649, 0.3301, 0.5691], ["Ga", 0.3369, 0.6695, 0.5695], ["Ga", 0.3399, 0.174, 0.5699], ["Ga", 0.5002, 0.5026, 0.5701], ["Ga", 0.6665, 0.8371, 0.5686], ["Ga", 0.5011, 0.0005, 0.5701], ["Ga", 0.6665, 0.3338, 0.5693], ["Ga", 0.8325, 0.6679, 0.5624], ["Ga", 0.8368, 0.1746, 0.5723], ["N", 0.1707, 0.6749, 0.5575], ["N", 0.3356, 0.0047, 0.5572], ["N", 0.1719, 0.1689, 0.5554], ["N", 0.332, 0.4984, 0.557], ["N", 0.5005, 0.8359, 0.5556], ["N", 0.5047, 0.3396, 0.5558], ["N", 0.6662, 0.6682, 0.5558], ["N", 0.8347, 0.0068, 0.5575], ["N", 0.6694, 0.1688, 0.5575], ["N", 0.8357, 0.5015, 0.5567], ["N", 0.0004, 0.8354, 0.5562], ["N", 0.0014, 0.337, 0.5564], ["Ga", 0.168, 0.6683, 0.5173], ["Ga", 0.3342, 0.0011, 0.5174], ["Ga", 0.1687, 0.168, 0.5164], ["Ga", 0.333, 0.4994, 0.5172], ["Ga", 0.4995, 0.8339, 0.5167], ["Ga", 0.5003, 0.3341, 0.5168], ["Ga", 0.6644, 0.6664, 0.5159], ["Ga", 0.833, 0.0017, 0.5173], ["Ga", 0.6672, 0.1663, 0.5176], ["Ga", 0.8333, 0.498, 0.5161], ["Ga", 0.0021, 0.8351, 0.5159], ["Ga", 0.9998, 0.3328, 0.517], ["N", 0.0, 0.5, 0.5039], ["N", 0.1667, 0.8333, 0.5039], ["N", 0.0, 0.0, 0.5039], ["N", 0.1667, 0.3333, 0.5039], ["N", 0.3333, 0.6667, 0.5039], ["N", 0.3333, 0.1667, 0.5039], ["N", 0.5, 0.5, 0.5039], ["N", 0.6667, 0.8333, 0.5039], ["N", 0.5, 0.0, 0.5039], ["N", 0.6667, 0.3333, 0.5039], ["N", 0.8333, 0.6667, 0.5039], ["N", 0.8333, 0.1667, 0.5039], ["Ga", 0.0, 0.5, 0.4642], ["Ga", 0.1667, 0.8333, 0.4642], ["Ga", 0.0, 0.0, 0.4642], ["Ga", 0.1667, 0.3333, 0.4642], ["Ga", 0.3333, 0.6667, 0.4642], ["Ga", 0.3333, 0.1667, 0.4642], ["Ga", 0.5, 0.5, 0.4642], ["Ga", 0.6667, 0.8333, 0.4642], ["Ga", 0.5, 0.0, 0.4642], ["Ga", 0.6667, 0.3333, 0.4642], ["Ga", 0.8333, 0.6667, 0.4642], ["Ga", 0.8333, 0.1667, 0.4642], ["N", 0.1667, 0.6667, 0.4512], ["N", 0.3333, 1.0, 0.4512], ["N", 0.1667, 0.1667, 0.4512], ["N", 0.3333, 0.5, 0.4512], ["N", 0.5, 0.8333, 0.4512], ["N", 0.5, 0.3333, 0.4512], ["N", 0.6667, 0.6667, 0.4512], ["N", 0.8333, 1.0, 0.4512], ["N", 0.6667, 0.1667, 0.4512], ["N", 0.8333, 0.5, 0.4512], ["N", 0.0, 0.8333, 0.4512], ["N", 1.0, 0.3333, 0.4512], ["Ga", 0.1667, 0.6667, 0.4115], ["Ga", 0.3333, 1.0, 0.4115], ["Ga", 0.1667, 0.1667, 0.4115], ["Ga", 0.3333, 0.5, 0.4115], ["Ga", 0.5, 0.8333, 0.4115], ["Ga", 0.5, 0.3333, 0.4115], ["Ga", 0.6667, 0.6667, 0.4115], ["Ga", 0.8333, 1.0, 0.4115], ["Ga", 0.6667, 0.1667, 0.4115], ["Ga", 0.8333, 0.5, 0.4115], ["Ga", 0.0, 0.8333, 0.4115], ["Ga", 1.0, 0.3333, 0.4115], ["N", 0.0, 0.5, 0.3985], ["N", 0.1667, 0.8333, 0.3985], ["N", 0.0, 0.0, 0.3985], ["N", 0.1667, 0.3333, 0.3985], ["N", 0.3333, 0.6667, 0.3985], ["N", 0.3333, 0.1667, 0.3985], ["N", 0.5, 0.5, 0.3985], ["N", 0.6667, 0.8333, 0.3985], ["N", 0.5, 0.0, 0.3985], ["N", 0.6667, 0.3333, 0.3985], ["N", 0.8333, 0.6667, 0.3985], ["N", 0.8333, 0.1667, 0.3985], ["Ga", 0.0, 0.5, 0.3587], ["Ga", 0.1667, 0.8333, 0.3587], ["Ga", 0.0, 0.0, 0.3587], ["Ga", 0.1667, 0.3333, 0.3587], ["Ga", 0.3333, 0.6667, 0.3587], ["Ga", 0.3333, 0.1667, 0.3587], ["Ga", 0.5, 0.5, 0.3587], ["Ga", 0.6667, 0.8333, 0.3587], ["Ga", 0.5, 0.0, 0.3587], ["Ga", 0.6667, 0.3333, 0.3587], ["Ga", 0.8333, 0.6667, 0.3587], ["Ga", 0.8333, 0.1667, 0.3587], ["N", 0.1667, 0.6667, 0.3457], ["N", 0.3333, 1.0, 0.3457], ["N", 0.1667, 0.1667, 0.3457], ["N", 0.3333, 0.5, 0.3457], ["N", 0.5, 0.8333, 0.3457], ["N", 0.5, 0.3333, 0.3457], ["N", 0.6667, 0.6667, 0.3457], ["N", 0.8333, 1.0, 0.3457], ["N", 0.6667, 0.1667, 0.3457], ["N", 0.8333, 0.5, 0.3457], ["N", 0.0, 0.8333, 0.3457], ["N", 1.0, 0.3333, 0.3457], ["H", 0.3333, 1.0, 0.325], ["H", 0.1667, 0.1667, 0.325], ["H", 0.3333, 0.5, 0.325], ["H", 0.5, 0.8333, 0.325], ["H", 0.6667, 0.6667, 0.325], ["H", 0.6667, 0.1667, 0.325], ["H", 0.8333, 0.5, 0.325], ["H", 0.0, 0.8333, 0.325], ["H", 1.0, 0.3333, 0.325], ["Ga", 0.0007, 0.4986, 0.003], ["Ga", 0.1661, 0.8316, 0.0004], ["Ga", 0.999, 0.0009, 0.9999], ["Ga", 0.1656, 0.336, 0.0008], ["Ga", 0.3324, 0.6661, 0.9999], ["Ga", 0.3324, 0.1706, 0.0002], ["Ga", 0.497, 0.5076, 0.9976], ["Ga", 0.6673, 0.8381, 0.9989], ["Ga", 0.4996, 0.0024, 0.9981], ["Ga", 0.6675, 0.338, 0.0004], ["Ga", 0.8332, 0.6668, 0.0], ["Ga", 0.8333, 0.1702, 0.0009], ["N", 0.1683, 0.6675, 0.0138], ["N", 0.3319, 0.0011, 0.0121], ["N", 0.1653, 0.1679, 0.0124], ["N", 0.3314, 0.4999, 0.0136], ["N", 0.5002, 0.8374, 0.0121], ["N", 0.4997, 0.3408, 0.0122], ["N", 0.668, 0.6705, 0.0118], ["N", 0.8336, 0.003, 0.0131], ["N", 0.6647, 0.1683, 0.0127], ["N", 0.8329, 0.5011, 0.0137], ["N", 1.0, 0.8343, 0.0127], ["N", 0.9996, 0.3327, 0.0147], ["Ga", 0.1678, 0.6671, 0.0531], ["Ga", 0.3336, 0.0001, 0.0522], ["Ga", 0.1664, 0.1668, 0.0525], ["Ga", 0.3336, 0.5, 0.0527], ["Ga", 0.5004, 0.8343, 0.052], ["Ga", 0.5, 0.3352, 0.0521], ["Ga", 0.6665, 0.667, 0.0519], ["Ga", 0.8333, 0.0001, 0.0525], ["Ga", 0.6662, 0.1666, 0.0524], ["Ga", 0.8329, 0.5, 0.0531], ["Ga", 0.0, 0.8334, 0.0525], ["Ga", 0.0001, 0.3328, 0.0535], ["N", 0.0, 0.5, 0.0657], ["N", 0.1667, 0.8333, 0.0657], ["N", 0.0, 0.0, 0.0657], ["N", 0.1667, 0.3333, 0.0657], ["N", 0.3333, 0.6667, 0.0657], ["N", 0.3333, 0.1667, 0.0657], ["N", 0.5, 0.5, 0.0657], ["N", 0.6667, 0.8333, 0.0657], ["N", 0.5, 0.0, 0.0657], ["N", 0.6667, 0.3333, 0.0657], ["N", 0.8333, 0.6667, 0.0657], ["N", 0.8333, 0.1667, 0.0657], ["Ga", 0.0, 0.5, 0.1055], ["Ga", 0.1667, 0.8333, 0.1055], ["Ga", 0.0, 0.0, 0.1055], ["Ga", 0.1667, 0.3333, 0.1055], ["Ga", 0.3333, 0.6667, 0.1055], ["Ga", 0.3333, 0.1667, 0.1055], ["Ga", 0.5, 0.5, 0.1055], ["Ga", 0.6667, 0.8333, 0.1055], ["Ga", 0.5, 0.0, 0.1055], ["Ga", 0.6667, 0.3333, 0.1055], ["Ga", 0.8333, 0.6667, 0.1055], ["Ga", 0.8333, 0.1667, 0.1055], ["N", 0.1667, 0.6667, 0.1185], ["N", 0.3333, 1.0, 0.1185], ["N", 0.1667, 0.1667, 0.1185], ["N", 0.3333, 0.5, 0.1185], ["N", 0.5, 0.8333, 0.1185], ["N", 0.5, 0.3333, 0.1185], ["N", 0.6667, 0.6667, 0.1185], ["N", 0.8333, 1.0, 0.1185], ["N", 0.6667, 0.1667, 0.1185], ["N", 0.8333, 0.5, 0.1185], ["N", 0.0, 0.8333, 0.1185], ["N", 1.0, 0.3333, 0.1185], ["Ga", 0.1667, 0.6667, 0.1582], ["Ga", 0.3333, 1.0, 0.1582], ["Ga", 0.1667, 0.1667, 0.1582], ["Ga", 0.3333, 0.5, 0.1582], ["Ga", 0.5, 0.8333, 0.1582], ["Ga", 0.5, 0.3333, 0.1582], ["Ga", 0.6667, 0.6667, 0.1582], ["Ga", 0.8333, 1.0, 0.1582], ["Ga", 0.6667, 0.1667, 0.1582], ["Ga", 0.8333, 0.5, 0.1582], ["Ga", 0.0, 0.8333, 0.1582], ["Ga", 1.0, 0.3333, 0.1582], ["N", 0.0, 0.5, 0.1712], ["N", 0.1667, 0.8333, 0.1712], ["N", 0.0, 0.0, 0.1712], ["N", 0.1667, 0.3333, 0.1712], ["N", 0.3333, 0.6667, 0.1712], ["N", 0.3333, 0.1667, 0.1712], ["N", 0.5, 0.5, 0.1712], ["N", 0.6667, 0.8333, 0.1712], ["N", 0.5, 0.0, 0.1712], ["N", 0.6667, 0.3333, 0.1712], ["N", 0.8333, 0.6667, 0.1712], ["N", 0.8333, 0.1667, 0.1712], ["Ga", 0.0, 0.5, 0.2109], ["Ga", 0.1667, 0.8333, 0.2109], ["Ga", 0.0, 0.0, 0.2109], ["Ga", 0.1667, 0.3333, 0.2109], ["Ga", 0.3333, 0.6667, 0.2109], ["Ga", 0.3333, 0.1667, 0.2109], ["Ga", 0.5, 0.5, 0.2109], ["Ga", 0.6667, 0.8333, 0.2109], ["Ga", 0.5, 0.0, 0.2109], ["Ga", 0.6667, 0.3333, 0.2109], ["Ga", 0.8333, 0.6667, 0.2109], ["Ga", 0.8333, 0.1667, 0.2109], ["N", 0.1667, 0.6667, 0.2239], ["N", 0.3333, 1.0, 0.2239], ["N", 0.1667, 0.1667, 0.2239], ["N", 0.3333, 0.5, 0.2239], ["N", 0.5, 0.8333, 0.2239], ["N", 0.5, 0.3333, 0.2239], ["N", 0.6667, 0.6667, 0.2239], ["N", 0.8333, 1.0, 0.2239], ["N", 0.6667, 0.1667, 0.2239], ["N", 0.8333, 0.5, 0.2239], ["N", 0.0, 0.8333, 0.2239], ["N", 1.0, 0.3333, 0.2239], ["H", 0.3333, 1.0, 0.2446], ["H", 0.1667, 0.1667, 0.2446], ["H", 0.3333, 0.5, 0.2446], ["H", 0.5, 0.8333, 0.2446], ["H", 0.6667, 0.6667, 0.2446], ["H", 0.6667, 0.1667, 0.2446], ["H", 0.8333, 0.5, 0.2446], ["H", 0.0, 0.8333, 0.2446], ["H", 1.0, 0.3333, 0.2446], ["O", 0.3691, 0.2177, 0.6063], ["Nb", 0.5092, 0.7149, 0.6305], ["O", 0.7299, 0.7199, 0.7054], ["O", 0.8536, 0.6462, 0.9626], ["O", 0.893, 0.3972, 0.6608], ["O", 0.6738, 0.2908, 0.8355], ["O", 0.8255, 0.0811, 0.8697], ["O", 0.8942, 0.6175, 0.6942], ["O", 0.1534, 0.4382, 0.6488], ["O", 0.0845, 0.1818, 0.709], ["O", 0.0262, 0.8893, 0.7114], ["O", 0.5119, 0.486, 0.7805], ["O", 0.1339, 0.0732, 0.8164], ["Nb", 0.4998, 0.1915, 0.9456], ["O", 0.3704, 0.171, 0.7996], ["Nb", 0.9947, 0.8437, 0.8821], ["O", 0.6768, 0.5083, 0.6527], ["O", 0.1202, 0.282, 0.6057], ["Nb", 0.6747, 0.952, 0.7365], ["O", 0.7826, 0.3447, 0.7175], ["O", 0.4908, 0.5522, 0.9618], ["O", 0.1579, 0.8879, 0.8638], ["O", 0.1833, 0.246, 0.859], ["O", 0.1434, 0.3435, 0.9632], ["Nb", 0.9803, 0.3728, 0.6307], ["Nb", 0.9302, 0.4562, 0.7002], ["Nb", 0.1118, 0.9542, 0.6361], ["O", 0.6577, 0.152, 0.8791], ["O", 0.4006, 0.5521, 0.6545], ["O", 0.8519, 0.1984, 0.9637], ["O", 0.0486, 0.3745, 0.704], ["Nb", 0.6643, 0.5812, 0.8508], ["B", 0.6947, 0.3824, 0.8152], ["O", 0.6519, 0.8086, 0.6045], ["B", 0.4665, 0.5019, 0.8053], ["O", 0.466, 0.6729, 0.9237], ["O", 0.8355, 0.8353, 0.9138], ["Nb", 0.1868, 0.9959, 0.7877], ["O", 0.6763, 0.7495, 0.6539], ["Nb", 0.5267, 0.3617, 0.6267], ["O", 0.4045, 0.8454, 0.8596], ["Nb", 0.3016, 0.242, 0.833], ["O", 0.038, 0.0278, 0.886], ["B", 0.6996, 0.0549, 0.8804], ["O", 0.0069, 0.3446, 0.861], ["O", 0.4958, 0.9958, 0.6064], ["O", 0.9991, 0.4877, 0.9654], ["Nb", 0.0737, 0.5092, 0.8816], ["O", 0.1466, 0.786, 0.9634], ["Nb", 0.9638, 0.7124, 0.7328], ["O", 0.4822, 0.018, 0.8125], ["Nb", 0.4691, 0.7359, 0.8888], ["O", 0.6516, 0.3362, 0.9627], ["O", 0.034, 0.8535, 0.7622], ["Nb", 0.6036, 0.4345, 0.7553], ["O", 0.2718, 0.6139, 0.8831], ["O", 0.1707, 0.1234, 0.759], ["O", 0.014, 0.6071, 0.8647], ["O", 0.6941, 0.465, 0.8773], ["B", 0.4998, 0.9802, 0.6333], ["O", 0.6873, 0.8713, 0.9619], ["O", 0.6596, 0.3472, 0.6067], ["O", 0.0322, 0.0295, 0.6041], ["Nb", 0.581, 0.2709, 0.8703], ["Nb", 0.9994, 0.6488, 0.9446], ["O", 0.2046, 0.8658, 0.8112], ["B", 0.4347, 0.6269, 0.951], ["O", 0.3625, 0.6618, 0.6056], ["O", 0.4997, 0.2231, 0.9081], ["O", 0.0123, 0.5105, 0.6063], ["O", 0.5543, 0.6052, 0.8219], ["Nb", 0.0382, 0.0352, 0.7333], ["O", 0.6821, 0.0122, 0.7044], ["O", 0.3329, 0.4003, 0.8128], ["Nb", 0.5054, 0.1154, 0.78], ["O", 0.3352, 0.9925, 0.7647], ["Nb", 0.8419, 0.955, 0.9388], ["O", 0.516, 0.5096, 0.608], ["O", 0.515, 0.2533, 0.7469], ["O", 0.3475, 0.1837, 0.9625], ["O", 0.8553, 0.2156, 0.6096], ["O", 0.1511, 0.8707, 0.6072], ["B", 0.1287, 0.3153, 0.6997], ["O", 0.9876, 0.4864, 0.9181], ["O", 0.2679, 0.0072, 0.6584], ["O", 0.9534, 0.8084, 0.6509], ["B", 0.6152, 0.6619, 0.7223], ["O", 0.7998, 0.5818, 0.7499], ["B", 0.4073, 0.114, 0.6569], ["O", 0.3474, 0.6632, 0.9633], ["O", 0.2516, 0.3821, 0.6859], ["O", 0.557, 0.6555, 0.8723], ["O", 0.6589, 0.3345, 0.7887], ["O", 0.0551, 0.6149, 0.729], ["Nb", 0.776, 0.6779, 0.6696], ["O", 0.8379, 0.7473, 0.8585], ["O", 0.4845, 0.3703, 0.8504], ["O", 0.6114, 0.0471, 0.76], ["Nb", 0.3309, 0.9352, 0.8416], ["O", 0.1196, 0.1373, 0.6435], ["O", 0.3906, 0.1231, 0.854], ["Nb", 0.0021, 0.3299, 0.9422], ["O", 0.8618, 0.996, 0.746], ["O", 0.0218, 0.7499, 0.9123], ["B", 0.093, 0.16, 0.6177], ["O", 0.4994, 0.0366, 0.9607], ["O", 0.5764, 0.7481, 0.7348], ["B", 0.2709, 0.4591, 0.6629], ["O", 0.4981, 0.8663, 0.6449], ["O", 0.7368, 0.5187, 0.8215], ["O", 0.5074, 0.0825, 0.6505], ["O", 0.4406, 0.2501, 0.6587], ["O", 0.909, 0.1343, 0.9196], ["O", 0.1075, 0.3466, 0.9075], ["Nb", 0.0152, 0.1956, 0.8815], ["O", 0.5532, 0.521, 0.727], ["O", 0.9864, 0.9893, 0.9624], ["O", 0.6179, 0.9286, 0.8933]]}, "structure_after_r2scan": {"lattice_angstrom": [[9.567, 5.524, 0.0], [-9.567, 5.524, 0.0], [0.0, 0.0, 49.255]], "sites_fractional": [["Ga", 0.0032, 0.5042, 0.5695], ["Ga", 0.1678, 0.8396, 0.5715], ["Ga", 0.0013, 0.0039, 0.5674], ["Ga", 0.1633, 0.3289, 0.5697], ["Ga", 0.3355, 0.6684, 0.5702], ["Ga", 0.3377, 0.1717, 0.5701], ["Ga", 0.4982, 0.5005, 0.5709], ["Ga", 0.6642, 0.8352, 0.5695], ["Ga", 0.4994, 0.9992, 0.5701], ["Ga", 0.6648, 0.3324, 0.5695], ["Ga", 0.8313, 0.6667, 0.563], ["Ga", 0.8345, 0.1723, 0.5724], ["N", 0.1686, 0.673, 0.5579], ["N", 0.3334, 0.0026, 0.5572], ["N", 0.1702, 0.1679, 0.5557], ["N", 0.3308, 0.4972, 0.5574], ["N", 0.499, 0.8344, 0.5558], ["N", 0.5027, 0.3382, 0.5561], ["N", 0.6643, 0.6665, 0.5563], ["N", 0.8328, 0.0045, 0.5576], ["N", 0.6677, 0.1675, 0.5574], ["N", 0.8339, 0.5002, 0.5567], ["N", 0.999, 0.8344, 0.5564], ["N", 0.0001, 0.3361, 0.5568], ["Ga", 0.1677, 0.6682, 0.5177], ["Ga", 0.3337, 0.0008, 0.5176], ["Ga", 0.1686, 0.168, 0.5166], ["Ga", 0.3328, 0.4992, 0.5176], ["Ga", 0.4993, 0.8336, 0.5169], ["Ga", 0.5, 0.334, 0.517], ["Ga", 0.6641, 0.6662, 0.5163], ["Ga", 0.8326, 0.0014, 0.5175], ["Ga", 0.667, 0.1661, 0.5176], ["Ga", 0.8332, 0.498, 0.5164], ["Ga", 0.0019, 0.8349, 0.5162], ["Ga", 0.9998, 0.3329, 0.5173], ["N", 0.0, 0.5, 0.5039], ["N", 0.1667, 0.8333, 0.5039], ["N", 0.0, 0.0, 0.5039], ["N", 0.1667, 0.3333, 0.5039], ["N", 0.3333, 0.6667, 0.5039], ["N", 0.3333, 0.1667, 0.5039], ["N", 0.5, 0.5, 0.5039], ["N", 0.6667, 0.8333, 0.5039], ["N", 0.5, 0.0, 0.5039], ["N", 0.6667, 0.3333, 0.5039], ["N", 0.8333, 0.6667, 0.5039], ["N", 0.8333, 0.1667, 0.5039], ["Ga", 0.0, 0.5, 0.4642], ["Ga", 0.1667, 0.8333, 0.4642], ["Ga", 0.0, 0.0, 0.4642], ["Ga", 0.1667, 0.3333, 0.4642], ["Ga", 0.3333, 0.6667, 0.4642], ["Ga", 0.3333, 0.1667, 0.4642], ["Ga", 0.5, 0.5, 0.4642], ["Ga", 0.6667, 0.8333, 0.4642], ["Ga", 0.5, 0.0, 0.4642], ["Ga", 0.6667, 0.3333, 0.4642], ["Ga", 0.8333, 0.6667, 0.4642], ["Ga", 0.8333, 0.1667, 0.4642], ["N", 0.1667, 0.6667, 0.4512], ["N", 0.3333, 1.0, 0.4512], ["N", 0.1667, 0.1667, 0.4512], ["N", 0.3333, 0.5, 0.4512], ["N", 0.5, 0.8333, 0.4512], ["N", 0.5, 0.3333, 0.4512], ["N", 0.6667, 0.6667, 0.4512], ["N", 0.8333, 1.0, 0.4512], ["N", 0.6667, 0.1667, 0.4512], ["N", 0.8333, 0.5, 0.4512], ["N", 0.0, 0.8333, 0.4512], ["N", 1.0, 0.3333, 0.4512], ["Ga", 0.1667, 0.6667, 0.4115], ["Ga", 0.3333, 1.0, 0.4115], ["Ga", 0.1667, 0.1667, 0.4115], ["Ga", 0.3333, 0.5, 0.4115], ["Ga", 0.5, 0.8333, 0.4115], ["Ga", 0.5, 0.3333, 0.4115], ["Ga", 0.6667, 0.6667, 0.4115], ["Ga", 0.8333, 1.0, 0.4115], ["Ga", 0.6667, 0.1667, 0.4115], ["Ga", 0.8333, 0.5, 0.4115], ["Ga", 0.0, 0.8333, 0.4115], ["Ga", 1.0, 0.3333, 0.4115], ["N", 0.0, 0.5, 0.3985], ["N", 0.1667, 0.8333, 0.3985], ["N", 0.0, 0.0, 0.3985], ["N", 0.1667, 0.3333, 0.3985], ["N", 0.3333, 0.6667, 0.3985], ["N", 0.3333, 0.1667, 0.3985], ["N", 0.5, 0.5, 0.3985], ["N", 0.6667, 0.8333, 0.3985], ["N", 0.5, 0.0, 0.3985], ["N", 0.6667, 0.3333, 0.3985], ["N", 0.8333, 0.6667, 0.3985], ["N", 0.8333, 0.1667, 0.3985], ["Ga", 0.0, 0.5, 0.3587], ["Ga", 0.1667, 0.8333, 0.3587], ["Ga", 0.0, 0.0, 0.3587], ["Ga", 0.1667, 0.3333, 0.3587], ["Ga", 0.3333, 0.6667, 0.3587], ["Ga", 0.3333, 0.1667, 0.3587], ["Ga", 0.5, 0.5, 0.3587], ["Ga", 0.6667, 0.8333, 0.3587], ["Ga", 0.5, 0.0, 0.3587], ["Ga", 0.6667, 0.3333, 0.3587], ["Ga", 0.8333, 0.6667, 0.3587], ["Ga", 0.8333, 0.1667, 0.3587], ["N", 0.1667, 0.6667, 0.3457], ["N", 0.3333, 1.0, 0.3457], ["N", 0.1667, 0.1667, 0.3457], ["N", 0.3333, 0.5, 0.3457], ["N", 0.5, 0.8333, 0.3457], ["N", 0.5, 0.3333, 0.3457], ["N", 0.6667, 0.6667, 0.3457], ["N", 0.8333, 1.0, 0.3457], ["N", 0.6667, 0.1667, 0.3457], ["N", 0.8333, 0.5, 0.3457], ["N", 0.0, 0.8333, 0.3457], ["N", 1.0, 0.3333, 0.3457], ["H", 0.3333, 1.0, 0.325], ["H", 0.1667, 0.1667, 0.325], ["H", 0.3333, 0.5, 0.325], ["H", 0.5, 0.8333, 0.325], ["H", 0.6667, 0.6667, 0.325], ["H", 0.6667, 0.1667, 0.325], ["H", 0.8333, 0.5, 0.325], ["H", 0.0, 0.8333, 0.325], ["H", 1.0, 0.3333, 0.325], ["Ga", 0.0009, 0.4942, 0.0029], ["Ga", 0.1663, 0.8276, 0.0], ["Ga", 0.9984, 0.9971, 0.9994], ["Ga", 0.1659, 0.3325, 0.001], ["Ga", 0.3336, 0.6625, 0.9995], ["Ga", 0.3328, 0.1668, 0.9999], ["Ga", 0.4975, 0.5023, 0.9986], ["Ga", 0.6681, 0.8346, 0.9988], ["Ga", 0.5, 0.999, 0.9986], ["Ga", 0.6671, 0.3339, 0.0005], ["Ga", 0.8343, 0.6627, 0.9998], ["Ga", 0.8335, 0.1672, 0.0006], ["N", 0.169, 0.6639, 0.0136], ["N", 0.3317, 0.9974, 0.0121], ["N", 0.1654, 0.1639, 0.0123], ["N", 0.3314, 0.4967, 0.0138], ["N", 0.5009, 0.8337, 0.012], ["N", 0.4997, 0.3361, 0.0125], ["N", 0.6692, 0.6674, 0.0119], ["N", 0.8339, 0.0, 0.0129], ["N", 0.6654, 0.1654, 0.0129], ["N", 0.8335, 0.4973, 0.0137], ["N", 0.0006, 0.8311, 0.0125], ["N", 0.9999, 0.3289, 0.0148], ["Ga", 0.1679, 0.6667, 0.0529], ["Ga", 0.3334, 0.9996, 0.0521], ["Ga", 0.1664, 0.1662, 0.0523], ["Ga", 0.3332, 0.4997, 0.0528], ["Ga", 0.5004, 0.8338, 0.0519], ["Ga", 0.4999, 0.3345, 0.0522], ["Ga", 0.6669, 0.6668, 0.0519], ["Ga", 0.8333, 0.9999, 0.0524], ["Ga", 0.6664, 0.1663, 0.0524], ["Ga", 0.8328, 0.4997, 0.053], ["Ga", 0.0001, 0.833, 0.0523], ["Ga", 0.0, 0.3324, 0.0535], ["N", 0.0, 0.5, 0.0657], ["N", 0.1667, 0.8333, 0.0657], ["N", 0.0, 0.0, 0.0657], ["N", 0.1667, 0.3333, 0.0657], ["N", 0.3333, 0.6667, 0.0657], ["N", 0.3333, 0.1667, 0.0657], ["N", 0.5, 0.5, 0.0657], ["N", 0.6667, 0.8333, 0.0657], ["N", 0.5, 0.0, 0.0657], ["N", 0.6667, 0.3333, 0.0657], ["N", 0.8333, 0.6667, 0.0657], ["N", 0.8333, 0.1667, 0.0657], ["Ga", 0.0, 0.5, 0.1055], ["Ga", 0.1667, 0.8333, 0.1055], ["Ga", 0.0, 0.0, 0.1055], ["Ga", 0.1667, 0.3333, 0.1055], ["Ga", 0.3333, 0.6667, 0.1055], ["Ga", 0.3333, 0.1667, 0.1055], ["Ga", 0.5, 0.5, 0.1055], ["Ga", 0.6667, 0.8333, 0.1055], ["Ga", 0.5, 0.0, 0.1055], ["Ga", 0.6667, 0.3333, 0.1055], ["Ga", 0.8333, 0.6667, 0.1055], ["Ga", 0.8333, 0.1667, 0.1055], ["N", 0.1667, 0.6667, 0.1185], ["N", 0.3333, 1.0, 0.1185], ["N", 0.1667, 0.1667, 0.1185], ["N", 0.3333, 0.5, 0.1185], ["N", 0.5, 0.8333, 0.1185], ["N", 0.5, 0.3333, 0.1185], ["N", 0.6667, 0.6667, 0.1185], ["N", 0.8333, 1.0, 0.1185], ["N", 0.6667, 0.1667, 0.1185], ["N", 0.8333, 0.5, 0.1185], ["N", 0.0, 0.8333, 0.1185], ["N", 1.0, 0.3333, 0.1185], ["Ga", 0.1667, 0.6667, 0.1582], ["Ga", 0.3333, 1.0, 0.1582], ["Ga", 0.1667, 0.1667, 0.1582], ["Ga", 0.3333, 0.5, 0.1582], ["Ga", 0.5, 0.8333, 0.1582], ["Ga", 0.5, 0.3333, 0.1582], ["Ga", 0.6667, 0.6667, 0.1582], ["Ga", 0.8333, 1.0, 0.1582], ["Ga", 0.6667, 0.1667, 0.1582], ["Ga", 0.8333, 0.5, 0.1582], ["Ga", 0.0, 0.8333, 0.1582], ["Ga", 1.0, 0.3333, 0.1582], ["N", 0.0, 0.5, 0.1712], ["N", 0.1667, 0.8333, 0.1712], ["N", 0.0, 0.0, 0.1712], ["N", 0.1667, 0.3333, 0.1712], ["N", 0.3333, 0.6667, 0.1712], ["N", 0.3333, 0.1667, 0.1712], ["N", 0.5, 0.5, 0.1712], ["N", 0.6667, 0.8333, 0.1712], ["N", 0.5, 0.0, 0.1712], ["N", 0.6667, 0.3333, 0.1712], ["N", 0.8333, 0.6667, 0.1712], ["N", 0.8333, 0.1667, 0.1712], ["Ga", 0.0, 0.5, 0.2109], ["Ga", 0.1667, 0.8333, 0.2109], ["Ga", 0.0, 0.0, 0.2109], ["Ga", 0.1667, 0.3333, 0.2109], ["Ga", 0.3333, 0.6667, 0.2109], ["Ga", 0.3333, 0.1667, 0.2109], ["Ga", 0.5, 0.5, 0.2109], ["Ga", 0.6667, 0.8333, 0.2109], ["Ga", 0.5, 0.0, 0.2109], ["Ga", 0.6667, 0.3333, 0.2109], ["Ga", 0.8333, 0.6667, 0.2109], ["Ga", 0.8333, 0.1667, 0.2109], ["N", 0.1667, 0.6667, 0.2239], ["N", 0.3333, 1.0, 0.2239], ["N", 0.1667, 0.1667, 0.2239], ["N", 0.3333, 0.5, 0.2239], ["N", 0.5, 0.8333, 0.2239], ["N", 0.5, 0.3333, 0.2239], ["N", 0.6667, 0.6667, 0.2239], ["N", 0.8333, 1.0, 0.2239], ["N", 0.6667, 0.1667, 0.2239], ["N", 0.8333, 0.5, 0.2239], ["N", 0.0, 0.8333, 0.2239], ["N", 1.0, 0.3333, 0.2239], ["H", 0.3333, 1.0, 0.2446], ["H", 0.1667, 0.1667, 0.2446], ["H", 0.3333, 0.5, 0.2446], ["H", 0.5, 0.8333, 0.2446], ["H", 0.6667, 0.6667, 0.2446], ["H", 0.6667, 0.1667, 0.2446], ["H", 0.8333, 0.5, 0.2446], ["H", 0.0, 0.8333, 0.2446], ["H", 1.0, 0.3333, 0.2446], ["O", 0.3634, 0.2079, 0.6066], ["Nb", 0.5005, 0.7125, 0.6317], ["O", 0.7047, 0.689, 0.705], ["O", 0.8585, 0.6362, 0.9629], ["O", 0.8636, 0.3787, 0.6604], ["O", 0.6702, 0.2512, 0.8339], ["O", 0.8313, 0.0519, 0.8689], ["O", 0.8873, 0.6029, 0.6936], ["O", 0.1314, 0.4316, 0.6495], ["O", 0.0886, 0.1817, 0.7115], ["O", 0.0131, 0.8698, 0.7161], ["O", 0.5291, 0.4381, 0.7795], ["O", 0.1447, 0.0352, 0.8182], ["Nb", 0.501, 0.1807, 0.9456], ["O", 0.3802, 0.1369, 0.801], ["Nb", 0.9884, 0.8212, 0.8836], ["O", 0.6702, 0.4955, 0.653], ["O", 0.1188, 0.2801, 0.6061], ["Nb", 0.6658, 0.9002, 0.7417], ["O", 0.746, 0.3475, 0.7216], ["O", 0.4887, 0.5355, 0.9626], ["O", 0.1571, 0.8654, 0.8666], ["O", 0.1837, 0.2168, 0.8579], ["O", 0.1421, 0.3307, 0.9634], ["Nb", 0.9602, 0.365, 0.6311], ["Nb", 0.8966, 0.4327, 0.7008], ["Nb", 0.1024, 0.9488, 0.6364], ["O", 0.6619, 0.1198, 0.8794], ["O", 0.3789, 0.5557, 0.6558], ["O", 0.8509, 0.1884, 0.9634], ["O", 0.9971, 0.3299, 0.7029], ["Nb", 0.67, 0.5477, 0.8493], ["B", 0.7028, 0.3478, 0.8139], ["O", 0.6422, 0.8051, 0.6052], ["B", 0.479, 0.4594, 0.8031], ["O", 0.471, 0.6525, 0.924], ["O", 0.8358, 0.8085, 0.9143], ["Nb", 0.197, 0.9535, 0.7895], ["O", 0.6641, 0.7319, 0.6535], ["Nb", 0.5216, 0.354, 0.6269], ["O", 0.4033, 0.817, 0.8649], ["Nb", 0.3062, 0.2088, 0.8332], ["O", 0.043, 0.0078, 0.889], ["B", 0.706, 0.0242, 0.8805], ["O", 0.0075, 0.3179, 0.8611], ["O", 0.4924, 0.992, 0.6063], ["O", 0.0003, 0.4758, 0.9655], ["Nb", 0.0878, 0.4859, 0.8812], ["O", 0.1473, 0.777, 0.9632], ["Nb", 0.9681, 0.6901, 0.7358], ["O", 0.4825, 0.9792, 0.8171], ["Nb", 0.4781, 0.7058, 0.8884], ["O", 0.6514, 0.326, 0.9628], ["O", 0.0568, 0.7992, 0.7664], ["Nb", 0.6104, 0.3826, 0.752], ["O", 0.2847, 0.5716, 0.8824], ["O", 0.1604, 0.0747, 0.7612], ["O", 0.05, 0.5929, 0.8619], ["O", 0.7063, 0.4333, 0.8759], ["B", 0.4947, 0.9793, 0.6333], ["O", 0.6865, 0.856, 0.9615], ["O", 0.6557, 0.3419, 0.6067], ["O", 0.0268, 0.0264, 0.6045], ["Nb", 0.5871, 0.24, 0.8699], ["Nb", 0.0022, 0.6331, 0.9451], ["O", 0.208, 0.8267, 0.8146], ["B", 0.4364, 0.6121, 0.9513], ["O", 0.3544, 0.6589, 0.6063], ["O", 0.5099, 0.2053, 0.9078], ["O", 0.995, 0.5051, 0.6068], ["O", 0.5629, 0.5666, 0.82], ["Nb", 0.0366, 0.0281, 0.7341], ["O", 0.6588, 0.9532, 0.7096], ["O", 0.3433, 0.3624, 0.8109], ["Nb", 0.5145, 0.0782, 0.7852], ["O", 0.3448, 0.949, 0.7689], ["Nb", 0.837, 0.9349, 0.9375], ["O", 0.5078, 0.5011, 0.6089], ["O", 0.5037, 0.1998, 0.7488], ["O", 0.3484, 0.1744, 0.9623], ["O", 0.8472, 0.2055, 0.6096], ["O", 0.1434, 0.8643, 0.6077], ["B", 0.1044, 0.3042, 0.7007], ["O", 0.0001, 0.469, 0.9177], ["O", 0.2587, 0.0027, 0.6588], ["O", 0.9468, 0.8079, 0.6527], ["B", 0.6045, 0.617, 0.7247], ["O", 0.8022, 0.5775, 0.7511], ["B", 0.3963, 0.111, 0.6568], ["O", 0.3513, 0.6535, 0.963], ["O", 0.2294, 0.3921, 0.6885], ["O", 0.5664, 0.6246, 0.8717], ["O", 0.6746, 0.2984, 0.7873], ["O", 0.0329, 0.567, 0.7277], ["Nb", 0.7659, 0.6642, 0.6702], ["O", 0.8418, 0.7185, 0.8584], ["O", 0.4922, 0.342, 0.8506], ["O", 0.6131, 0.0002, 0.7656], ["Nb", 0.3237, 0.8996, 0.8459], ["O", 0.1124, 0.1329, 0.644], ["O", 0.3922, 0.0936, 0.8556], ["Nb", 0.0024, 0.3118, 0.9414], ["O", 0.8615, 0.9711, 0.7495], ["O", 0.0165, 0.7182, 0.9112], ["B", 0.0888, 0.1577, 0.6181], ["O", 0.5002, 0.0274, 0.9612], ["O", 0.5726, 0.6959, 0.7417], ["B", 0.2494, 0.4612, 0.6644], ["O", 0.4951, 0.8678, 0.6456], ["O", 0.7465, 0.4831, 0.8209], ["O", 0.4979, 0.0821, 0.6498], ["O", 0.4295, 0.2473, 0.6592], ["O", 0.9018, 0.1149, 0.9193], ["O", 0.1119, 0.317, 0.9079], ["Nb", 0.0186, 0.1715, 0.8812], ["O", 0.5519, 0.4754, 0.7265], ["O", 0.9803, 0.9784, 0.9621], ["O", 0.6311, 0.8992, 0.8941]]}, "definitions": "The barrier for holes is the channel's valence edge less the insulator's, and that for electrons is the insulator's conduction edge less the channel's. By our own rule, the glass's valence edge passes over one filled level for every 20 anions, which in oxides usually puts it 0.2 to 0.7 eV under the highest, and with nitrogen can put it further. Its conduction edge passes over up to as many empty levels that are spread over fewer than ten atoms.", "run_times": ["r²SCAN and HSE06 on the channel's crystal (4 atoms): 11 s on 16 vCPUs (Intel Xeon).", "melt, quench and vibrations of the glass with PET-MAD, 6 runs (109 atoms): 901 to 1,886 s each on 4 vCPUs (AMD EPYC, Intel Xeon).", "r²SCAN relaxation of the glass in the DFT code, 6 runs (109 atoms): 312 to 1,096 s each on 16 vCPUs (AMD EPYC, Intel Xeon).", "levels of the glass in the DFT code, once with HSE06 and twice with dielectric-dependent PBE0, 6 runs (109 atoms): 533 to 771 s each on 16 vCPUs (AMD EPYC, Intel Xeon).", "melt and quench of the insulator on the channel with PET-MAD, 10 runs (286 atoms): 765 to 1,437 s each on 16 vCPUs (AMD EPYC, Intel Xeon).", "r²SCAN relaxation of the stack in the DFT code, 10 runs (376 atoms): 682 to 1,207 s each on 16 vCPUs (Intel Xeon)."]}